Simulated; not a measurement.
{"formula": "Ba6Sr12Ca", "space_group": "R-3", "property": "magnetic ground state among collinear orders", "method": {"name": "r²SCAN", "program": "dft", "known_error": "On metals with no moment on V to Ni or in an f shell in our tests, it told rightly whether a magnet has a net moment or is an antiferromagnet in 4 of 7, gave moments to 7 of 18 that have no magnetic order, and made weak magnets' moments several times too large. Its competing phases and elements may have used any of our builds. Put on one zero, their energies agreed within 0.13 meV per atom in nine of ten, but about one magnetic run in fifty ended in another state."}, "notes": ["The moments are spins alone, and a site's is that within a sphere whose radius is about 0.4 of its atom's shortest bond.", "A label such as Sr1 counts that element's sites, in the structure's order."], "caution": "Some of these results are doubtful; see the notes after them.", "values": {"magnetic_order": "antiferromagnetic", "kind_of_order_is_decided_in_this_method": true, "net_moment_μB_per_formula_unit": 0.0}, "structure": {"cell": {"a": 14.994, "c": 17.904}, "sites": [["Ba", "18f", 0.0308, 0.4376, 0.7071], ["Sr", "18f", 0.0371, 0.1815, 0.8106], ["Sr", "18f", 0.0625, 0.8604, 0.4089], ["Ca", "3a", 0, 0, 0]], "relaxed_in": "r²SCAN", "starting_structure": "a calculated one from the Alexandria database"}, "ground_state": {"method": "r²SCAN", "program": "dft", "energy_above_hull_meV_per_atom": 55}, "notes_on_the_results": {"notes": ["By their coarse meshes of k-points, the list's energies can be several meV off.", "Spins are parallel out to 7.02 Å, and opposed in all of the Sr1–Sr1 pairs at 7.23 Å and in all at 7.48 Å. Only some starts reach its moments, and DFT often gives such a metal moments that the real one lacks, so this one's may not be real.", "This is the lowest state found from seven collinear starts. The list's distances and energies, per magnetic atom, are from rougher runs with fewer k-points, on the structure relaxed from parallel spins. With the two compared states relaxed and with the full k-points, this state lies 36 meV per magnetic atom below parallel spins. The atoms that count as magnetic here are half of the Sr.", "This order ends lower than in the list, after a relaxation that shifts atoms by up to 0.06 Å."]}}